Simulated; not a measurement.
{"formula": "Ni2IrGa", "space_group": "P4/mmm", "property": "orbital make-up of the electronic states", "method": {"name": "r²SCAN, with Löwdin's projections of the states", "program": "our DFT code", "known_error": "In our tests on 61 crystals, our DFT code and VASP agreed within 0.05 eV on a centre and 1 point on a share nine times in ten, but another choice of orbitals often changes a share by 10 to 60% of itself, and typically moves a centre by 0.1 eV, or by 0.3 for an early metal's d and 0.7 for a metal's p."}, "notes": ["Our DFT code projects the states on free atoms' orbitals, made orthogonal by Löwdin's method, and our own script averages over energy, so counts and shares are approximate.", "A shell's centre is the mean energy of the middle 80% of its filled states, over all its element's atoms, and its marks are the means around their 10% and 90% points. Its count includes its share of the bonds, so a formally empty shell has one too.", "Energies are from the Fermi level, and states are counted down to −12 eV, or −17 for Ga 4s and Ga 4p. A shell may have gaps between its marks, so its centre is a mean and needn't be a level. Weight in a distant band can pull a mark far out, and the centre too.", "Densities of states are of both spins, and are converged to about 5%, except beside narrow peaks and in dips. Those at the Fermi level are averaged over about 0.1 eV, so beside a steep edge they take in its tail.", "The rest of the states lies in shells that aren't named, such as most elements' outer s, or in no orbital, as between the atoms. Most metals' empty p shells aren't projected on, so their neighbours' counts and shares take in part of that weight.", "These states are calculated without spin–orbit coupling, which would split Ir 5d.", "The remaining notes are on the crystal's structure and ground state.", "r²SCAN can give a metal moments that are too large, or that the real one lacks, and can choose the wrong order."], "caution": "The crystal's structure or ground state is in some doubt; see the notes after the results.", "values": {"filled_shells": {"Ni 3d": {"electrons_per_atom": 8.8, "centre_eV": -1.86, "lower_mark_eV": -4.0, "upper_mark_eV": -0.6}, "Ir 5d": {"electrons_per_atom": 8.1, "centre_eV": -3.09, "lower_mark_eV": -5.4, "upper_mark_eV": -0.6}, "Ga 4s": {"electrons_per_atom": 1.2, "centre_eV": -7.83, "lower_mark_eV": -10.0, "upper_mark_eV": -2.9}, "Ga 4p": {"electrons_per_atom": 2.4, "centre_eV": -4.53, "lower_mark_eV": -7.6, "upper_mark_eV": -1.8}}, "states_at_the_fermi_level_per_eV_per_atom": 0.69, "mean_states_per_eV_per_atom_in_ranges_from_the_fermi_level": {"−1.5 to 0 eV": 1.77, "−0.3 to 0 eV": 0.86, "0 to 0.3 eV": 0.61, "0 to 1.5 eV": 0.42}, "shares_at_the_fermi_level_percent": {"Ni 3d": 51, "Ir 5d": 30, "Ga 4p": 5, "Ga 4s": 4, "the rest": 10}, "states_at_the_fermi_level_per_eV_per_atom_of_its_element": {"Ni 3d": 0.71, "Ir 5d": 0.83, "Ga 4s": 0.12, "Ga 4p": 0.13}}, "structure": {"cell": {"a": 3.611, "c": 3.759}, "sites": [["Ni", "2e", 0, 0.5, 0.5], ["Ir", "1a", 0, 0, 0], ["Ga", "1c", 0.5, 0.5, 0]], "relaxed_in": "r²SCAN", "starting_structure": "a calculated one from the Alexandria database"}, "ground_state": {"method": "r²SCAN", "program": "our DFT code", "energy_above_hull_meV_per_atom": 23, "magnetic_order": "ferromagnetic", "kind_of_order_is_decided_in_this_method": false}, "notes_on_the_results": {"notes": ["Within 1.5 eV of the Fermi level the density of states, per eV and atom and averaged over about 0.1 eV, is highest (2.72) at −1.15 eV. It stays above half of that from −2.03 to −0.43 eV, which reaches beyond those 1.5 eV. Within 1.5 eV of the Fermi level it is lowest (0.18) at +1.25 eV.", "The remaining notes are on the crystal's structure and ground state.", "The magnetic order is undecided, since the lowest states are too close to rank with confidence."]}, "run_times": {"this_property": ["Our DFT code, r²SCAN single point with density of states (4 atoms, 10×10×10 k-mesh, 18×18×18 k-mesh for the density of states, spin-polarised): 51 s on 4 vCPUs (AMD EPYC)."]}}